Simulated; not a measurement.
{"formula": "KTcBrCl6", "space_group": "C2", "property": "electric field gradients and quadrupole couplings", "method": {"name": "r²SCAN+rVV10", "program": "dft", "known_error": "In our tests on 74 crystals, none a known magnet or with a U, 83 quadrupole couplings lay typically 10% from the measured ones, but small ones can be far off, and in four salts with nearly degenerate d orbitals Fe's Mössbauer splittings were mostly 1.6 to 3 times too large."}, "notes": ["The gradients are for atoms at rest. Vzz is the tensor's principal value of largest size. A coupling is the size of eQVzz/h, for the isotope's tabulated quadrupole moment Q (Stone, IAEA, INDC(NDS)-0833, 2021). A site's number counts its element's sites in the structure's order.", "The gradients are those of the magnetic state, whose order, uneven filling of the orbitals or slight distortion can give a site a gradient or an asymmetry that the structure's symmetry forbids. Where it makes a site's atoms differ, the largest is given. An NQR line leaves out the hyperfine field of that order, which would split it.", "The remaining notes are on the crystal's structure and ground state.", "Without a U, the gap in r²SCAN+rVV10 of a compound with moments on an open d shell can be several times too narrow.", "r²SCAN+rVV10 can choose the wrong magnetic order, or give one to a crystal that really has none."], "caution": "Some of these results are doubtful; see the notes after them.", "structure": {"cell": {"a": 7.74, "b": 13.142, "c": 5.919, "beta": 116.23}, "sites": [["K", "2a", 0, 0, 0], ["Tc", "2a", 0, 0.6587, 0], ["Br", "2b", 0, 0.293, 0.5], ["Cl", "4c", 0.1557, 0.7974, 0.3067], ["Cl", "4c", 0.1826, 0.5383, 0.2887], ["Cl", "4c", 0.2326, 0.6787, 0.8559]], "relaxed_in": "r²SCAN+rVV10", "starting_structure": "a calculated one from the Alexandria database"}, "values": {"sites": {"K": {"Vzz_1e21_V_per_m2": -1.93, "asymmetry": 0.82, "isotope": "39K", "quadrupole_coupling_size_MHz": 2.81, "highest_NQR_line_MHz": 1.56}, "Tc": {"Vzz_1e21_V_per_m2": -8.06, "asymmetry": 0.08, "isotope": "99Tc", "quadrupole_coupling_size_MHz": 25.1, "highest_NQR_line_MHz": 4.19}, "Br": {"Vzz_1e21_V_per_m2": 129, "asymmetry": 0.02, "isotope": "79Br", "quadrupole_coupling_size_MHz": 965, "highest_NQR_line_MHz": 482}, "Cl1": {"Vzz_1e21_V_per_m2": 19.8, "asymmetry": 0.88, "Vzz_axis": "at 13° to its shortest bond (to Br)", "isotope": "35Cl", "quadrupole_coupling_size_MHz": 39.2, "highest_NQR_line_MHz": 22.0}, "Cl2": {"Vzz_1e21_V_per_m2": 17.4, "asymmetry": 0.04, "Vzz_axis": "towards a neighbouring Tc", "isotope": "35Cl", "quadrupole_coupling_size_MHz": 34.4, "highest_NQR_line_MHz": 17.2}, "Cl3": {"Vzz_1e21_V_per_m2": 14.6, "asymmetry": 0.13, "Vzz_axis": "towards a neighbouring Tc", "isotope": "35Cl", "quadrupole_coupling_size_MHz": 28.9, "highest_NQR_line_MHz": 14.5}}}, "ground_state": {"method": "r²SCAN+rVV10", "program": "dft", "energy_above_hull_meV_per_atom": 72, "magnetic_order": "antiferromagnetic"}, "notes_on_the_results": {"notes": ["By Löwdin's projections, Cl1's p orbital along the axis of Vzz holds 1.52 electrons, and the two across it 1.87 each on average; Cl2's p orbital along the axis of Vzz holds 1.60 electrons, and the two across it 1.90 each on average; Cl3's p orbital along the axis of Vzz holds 1.64 electrons, and the two across it 1.90 each on average. These counts move charge from anions to cations, so they compare only between sites with like neighbours, and to about 0.03 electron. In our tests such counts followed large changes of a gradient, but not always those of about 10%.", "Where the asymmetry is near 1, Vzz's sign and axis say little.", "The remaining notes are on the crystal's structure and ground state.", "Started from a learned potential's guess instead, DFT relaxes the crystal into another form, with space group C2 and 31.49 Å³ per atom, which is 6 meV per atom lower, and which the energy above the hull doesn't count."]}, "run_times": {"this_property": ["r²SCAN+rVV10 single point with electric field gradients (18 atoms, 81 k-points, spin-polarised): 71 s on 16 vCPUs (Intel Xeon).", "r²SCAN+rVV10 single point (18 atoms, 81 k-points, spin-polarised): 56 s on 16 vCPUs (Intel Xeon).", "Together these used 34 vCPU-minutes."]}}